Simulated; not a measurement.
{"formula": "CsNaSiS3", "space_group": "P-1", "property": "band gap", "method": {"name": "HSE06, without phonons or spin–orbit coupling, but for the values that name the coupling", "program": "dft", "known_error": "In our tests on crystals other than halides to which it gave 4 to 6 eV, HSE06 missed 14 measured band gaps by 0.4 eV on average, nearly always too narrow, and 28 edges of absorption by as much, either way."}, "notes": ["HSE06's band edges were sought on its k-mesh, at points where the ground state's bands lie at or near their edges, and where its own levels pointed to a narrower gap. So a place that symmetry doesn't fix is usually taken from those bands, and is only rough.", "Coordinates of k are in the reciprocal axes of the conventional cell."], "caution": "The crystal's structure or ground state is in some doubt; see the notes after the results.", "values": {"band_gap_eV": 4.21, "gap_type": "indirect", "valence_top_at": "near k = (0.16, −0.09, 0.21)", "conduction_bottom_at": "near k = (0.41, 0.64, 0.3)", "least_direct_gap_eV": 4.33, "least_direct_gap_at": "near k = (0.58, 0.3, −0.17)", "band_gap_with_spin_orbit_eV": 4.21}, "structure": {"cell": {"a": 7.091, "b": 7.195, "c": 7.298, "alpha": 84.17, "beta": 77.81, "gamma": 64.22}, "sites": [["Cs", "2i", 0.2199, 0.4203, 0.1923], ["Na", "2i", 0.4379, 0.7878, 0.3903], ["Si", "2i", 0.1385, 0.9313, 0.8093], ["S", "2i", 0.2052, 0.1357, 0.6174], ["S", "2i", 0.2073, 0.9526, 0.0856], ["S", "2i", 0.2745, 0.6269, 0.7231]], "relaxed_in": "r²SCAN+rVV10", "starting_structure": "a calculated one from the Open Quantum Materials Database"}, "ground_state": {"method": "r²SCAN+rVV10", "program": "dft", "energy_above_hull_meV_per_atom": 13, "band_gap_eV": 3.5, "magnetic_order": "none"}, "notes_on_the_results": {"notes": ["Spin–orbit coupling doesn't change the gap in r²SCAN on this structure, and so is taken not to change HSE06's.", "The remaining notes are on the crystal's structure and ground state.", "The crystal's relaxation moved far from the starting structure."]}, "run_times": {"this_property": ["HSE06 single point with band energies (12 atoms, 3×3×3 k-mesh, bands at 11 k-points): 36 s on 16 vCPUs (Intel Xeon).", "r²SCAN single point (12 atoms, 36 k-points): 5 s on 4 vCPUs (AMD EPYC).", "r²SCAN single point (12 atoms, 140 k-points): 12 s on 16 vCPUs (Intel Xeon).", "r²SCAN single point with band energies, 3 runs (12 atoms, 36 k-points): from 5 s (bands at 78 k-points) to 14 s (bands at 141 k-points) on 16 vCPUs, summing to 27 s.", "r²SCAN+SOC single point with band energies (12 atoms, 36 k-points, with a search for the band edges over many further k-points): 15 s on 16 vCPUs (Intel Xeon).", "Together these used 24 vCPU-minutes.", "Of these, the runs added for a study of the band edges with spin–orbit coupling (methods run: r²SCAN, r²SCAN+SOC) used 15 vCPU-minutes.", "A calculation may also rest on runs that weren't added for it."]}}